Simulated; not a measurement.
{"property": "how strain changes a hop's barrier", "host": "bcc Nb", "formula": "Nb", "defect": "an interstitial N", "symbol": "N_i", "method": "Plane-wave PAW DFT, in a supercell of 128 sites with 4×4×4 k-points, Methfessel–Paxton smearing of 0.2 eV and the defect's own symmetry, at 0 K and without vibrations, dispersion or spin–orbit coupling. The starts are the lowest form and the highest saddle of the lowest path for long-range travel that a search with elastic bands had found in r²SCAN, without strain and with an older build. PBEsol relaxed the atoms to 0.005 eV/Å without strain, and to 0.01 at each strain of the series. The saddle, to twice those forces, came from a minimum-mode search on 2×2×2 k-points that tested its curvature and order once but not its ends, and was mostly followed by relaxations across that mode and our own Newton steps along it. r²SCAN and RPBE each moved the atoms again, without strain. Each method has its own lattice and elastic constants, and its cutoff's middle is 510 eV in PBEsol, 570 eV in r²SCAN and 510 eV in RPBE. Each relaxed cell was searched for lower electronic states of that symmetry. A strained one starts from the unstrained structure and magnetic order, so another form may come lower under strain. Dipoles come from the stress less the perfect supercell's, averaged over the defect's own symmetry.", "known_error": "This kind missed its check against measurements. The main methods missed five measured migration volumes, all small and four of them in metals, by 93% of their mean size on average, and one in its sign. PBEsol came within 15% on average of ten activation volumes of diffusion in Cu, Ag, Au and Al, but those are mostly the vacancy's formation. Five interstitials' anisotropies at rest in bcc metals came within 4% on average, though four were measured only as one range. No compound or saddle's anisotropy was checked. The k-mesh suits the barrier and the migration volume, in which its error mostly cancels, but is coarse for each state's own relaxation volume and dipole. ", "definitions": "Strain and stress are positive in tension. The conventional cell's a lies along x and its b in the plane of x and y, and tensors are listed as xx, yy, zz, yz, xz and xy. The elastic dipole is minus the formation energy's slope in the strain, with the atoms' chemical potentials fixed. The relaxation volume is that energy's slope in the pressure, where 1 Å³ is 6.24 meV/GPa. It's the crystal's change of volume at a fixed number of sites. An atom's listed neighbours are only its nearest, and may leave out bonds that are over about a tenth longer. The barrier is the saddle's energy over the lowest form's, which needn't lie beside it, and leaves out the defect's formation. The migration dipole is the saddle's less the mean over the lowest form's orientations, and a positive migration volume means that pressure raises the barrier. Under biaxial strain the crystal is a film on the named plane with a free face, and under uniaxial stress a bar along the named direction with free sides, both by linear elasticity. Slopes are for the printed orientation under each equivalent plane or direction. The series takes at each sign the one that lowers the energy most, as if the defect could turn, and does so for the form and the saddle separately, so it gives the easiest copy of this hop, which needn't be enough for long-range travel. The barrier's slopes hold only while a strain splits the lowest form's orientations by less than kT.", "notes": ["PBEsol's C44 for niobium is about half the measured one.", "The test that the saddle is of first order didn't settle."], "host_crystal": {"space_group": "Im-3m", "a_b_c_Å": {"PBEsol": [3.271, 3.271, 3.271], "r²SCAN": [3.303, 3.303, 3.303], "RPBE": [3.329, 3.329, 3.329]}, "volume_per_atom_Å3": {"PBEsol": 17.51, "r²SCAN": 18.02, "RPBE": 18.44}, "bulk_modulus_GPa": {"PBEsol": 182, "r²SCAN": 175, "RPBE": 163}, "elastic_constants_in_PBEsol_GPa": {"C11": 265, "C12": 141, "C44": 15}}, "lowest_form": {"structure_in_PBEsol": {"point_group_within_0.04_Å": "4/mmm", "in_words": "One N lies between the sites, with 2 Nb at 2.03 Å and 4 Nb at 2.20 Å. The host's other largest moves are Nb by 0.39 Å and Nb by 0.39 Å.", "nearest_atoms_Å": ["N 0.00 0.00 0.00", "Nb 0.00 2.03 0.00", "Nb 0.00 -2.03 0.00", "Nb 1.56 0.00 1.56", "Nb -1.56 0.00 1.56", "Nb -1.56 0.00 -1.56", "Nb 1.56 0.00 -1.56"]}, "Bader_charges_and_volumes_in_PBEsol": "N -1.66 e and 9.3 Å³", "elastic_dipole_eV": {"PBEsol": [6.0, 14.4, 6.0, 0.0, 0.0, 0.0], "r²SCAN": [6.2, 13.3, 6.2, 0.0, 0.0, 0.0], "RPBE": [5.3, 12.6, 5.3, 0.0, 0.0, 0.0]}, "relaxation_volume_Å3": {"PBEsol": 7.7, "r²SCAN": 7.9, "RPBE": 7.6}}, "saddle": {"structure_in_PBEsol": {"point_group_within_0.04_Å": "-42m", "in_words": "One N lies between the sites, with 4 Nb at 2.01 Å.", "nearest_atoms_Å": ["N 0.00 0.00 0.00", "Nb 1.81 0.00 0.87", "Nb -1.81 0.00 0.87", "Nb 0.00 1.81 -0.87", "Nb 0.00 -1.81 -0.87"]}, "Bader_charges_and_volumes_in_PBEsol": "N -1.54 e and 9.9 Å³", "elastic_dipole_eV": {"PBEsol": [13.1, 13.1, 7.5, 0.0, 0.0, 0.0], "r²SCAN": [13.0, 13.0, 7.6, 0.0, 0.0, 0.0], "RPBE": [12.0, 12.0, 7.4, 0.0, 0.0, 0.0]}, "relaxation_volume_Å3": {"PBEsol": 9.9, "r²SCAN": 10.2, "RPBE": 10.3}}, "hop": {"largest_moves_between_its_ends": "N by (0.0, 0.0, 1.6) Å", "barrier_eV": {"PBEsol": 1.48, "r²SCAN": 1.46, "RPBE": 1.32}, "migration_dipole_eV": {"PBEsol": [4.3, 4.3, -1.3, 0.0, 0.0, 0.0], "r²SCAN": [4.4, 4.4, -1.0, 0.0, 0.0, 0.0], "RPBE": [4.2, 4.2, -0.3, 0.0, 0.0, 0.0]}, "migration_volume_Å3": {"PBEsol": 2.2, "r²SCAN": 2.4, "RPBE": 2.7}, "slopes_of_the_barrier": {"meV_per_%_of_biaxial_strain": {"(1 1 0), (1 -1 0)": {"PBEsol": 35, "r²SCAN": 34, "RPBE": 23}, "(1 0 -1), (1 0 1), (0 1 -1), (0 1 1)": {"PBEsol": -35, "r²SCAN": -35, "RPBE": -33}}, "meV_per_%_of_strain_under_uniaxial_stress": {"[1 0 0], [0 1 0]": {"PBEsol": -33, "r²SCAN": -32, "RPBE": -29}, "[0 0 1]": {"PBEsol": 43, "r²SCAN": 41, "RPBE": 33}}}, "classical_rates_with_an_assumed_prefactor_of_1e13_per_s": {"at_400_°C": {"log10_of_hops_per_s": {"PBEsol": 2.0, "r²SCAN": 2.1, "RPBE": 3.1}, "factor_at_1_GPa_of_pressure": {"PBEsol": 0.79, "r²SCAN": 0.78, "RPBE": 0.75}, "range_of_the_methods_in_decades": 1.2}}}, "agreement_of_the_methods": "Each of the defect's volumes and slopes has 3 methods. Of the 7 that aren't close to zero, they agree on every sign, and their range is a median 13% of the largest size.", "series_in_PBEsol": {"hydrostatic_pressure": {"volume_change_%": [-1.5, 0.0, 1.5], "pressure_GPa": [2.82, 0.0, -2.65], "lowest_form": {"mean_distance_from_N_to_its_6_nearest_Nb_Å": [2.137, 2.144, 2.151]}, "saddle": {"mean_distance_from_N_to_its_4_nearest_Nb_Å": [2.005, 2.01, 2.015]}, "barrier_eV": [1.512, 1.476, 1.439]}, "biaxial_strain_on_(1 1 0)_unless_another_is_named": {"strain_%": [-2.0, -1.0, 0.0, 1.0, 2.0], "stress_GPa": [-2.98, -1.47, 0.0, 1.09, 1.8], "volume_change_per_unit_strain": 0.49, "lowest_form": {"plane": ["(1 1 0)", "(1 1 0)", null, "(1 0 -1)", "(1 0 -1)"], "mean_distance_from_N_to_its_6_nearest_Nb_Å": [2.137, 2.141, 2.144, 2.145, 2.146]}, "saddle": {"plane": ["(1 1 0)", "(1 1 0)", null, "(1 0 -1)", "(1 0 -1)"], "mean_distance_from_N_to_its_4_nearest_Nb_Å": [2.019, 2.015, 2.01, 2.016, 2.021]}, "barrier_eV": [1.48, 1.475, 1.476, 1.511, 1.531]}, "uniaxial_stress_along_[1 0 0]_unless_another_is_named": {"strain_%": [-1.0, 0.0, 1.0], "stress_GPa": [-1.64, 0.0, 1.69], "volume_change_per_unit_strain": 0.3, "lowest_form": {"direction": ["[1 0 0]", null, "[0 1 0]"], "mean_distance_from_N_to_its_6_nearest_Nb_Å": [2.142, 2.144, 2.144]}, "saddle": {"direction": ["[0 0 1]", null, "[1 0 0]"], "mean_distance_from_N_to_its_4_nearest_Nb_Å": [2.016, 2.01, 2.015]}, "barrier_eV": [1.469, 1.476, 1.52]}}, "run_times": ["PBEsol relaxation and search for lower states of the perfect supercell, in the DFT code (128 atoms): 80 s on 32 vCPUs (Intel Xeon).", "PBEsol relaxation and search for lower states, in the DFT code (129 atoms): 245 s on 32 vCPUs (AMD EPYC).", "PBEsol relaxations and searches for lower states under strain of the perfect supercell, in the DFT code, 6 runs (128 atoms): 226 to 1,655 s each on 32 vCPUs (Intel Xeon).", "PBEsol relaxations and searches for lower states under strain, in the DFT code, 3 runs (129 atoms): 512 to 1,300 s each on 32 vCPUs (AMD EPYC, Intel Xeon).", "PBEsol saddle search, in the DFT code (129 atoms): 771 s on 32 vCPUs (AMD EPYC).", "PBEsol saddle search and search for lower states, in the DFT code (129 atoms): 552 s on 32 vCPUs (Intel Xeon).", "PBEsol saddle searches and searches for lower states under strain, in the DFT code, 3 runs (129 atoms): 728 to 10,510 s each on 32 vCPUs (AMD EPYC 9755, Intel Xeon).", "r²SCAN relaxation and search for lower states of the perfect supercell, in the DFT code (128 atoms): 117 s on 32 vCPUs (AMD EPYC).", "r²SCAN relaxation and search for lower states, in the DFT code (129 atoms): 1,185 s on 32 vCPUs (Intel Xeon).", "r²SCAN saddle search and search for lower states, in the DFT code (129 atoms): 608 s on 32 vCPUs (AMD EPYC).", "RPBE relaxation and search for lower states of the perfect supercell, in the DFT code (128 atoms): 92 s on 32 vCPUs (Intel Xeon).", "RPBE relaxation and search for lower states, in the DFT code (129 atoms): 342 s on 32 vCPUs (Intel Xeon).", "RPBE saddle search and search for lower states, in the DFT code (129 atoms): 284 s on 32 vCPUs (AMD EPYC)."]}